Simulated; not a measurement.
{"formula": "C4H5AgN4O3", "space_group": "P2_1", "property": "relaxed structure and formation energy", "method": {"name": "r²SCAN+rVV10", "program": "dft", "known_error": "On molecular and organic crystals with hydrogen in our tests, none with a Hubbard U, it put 14 formation energies 0.1 eV per atom below their measured enthalpies, and made volumes 5% too small, on average. Its competing phases and elements may have used any of our builds. Put on one zero, their energies agreed within 0.13 meV per atom in nine of ten, but about one magnetic run in fifty ended in another state."}, "notes": ["The hull is built from a list of measured and predicted phases of these elements, in the same method. Most of those were relaxed by a learned potential and then loosely by DFT, which in a few left the potential's cell as it was.", "In our tests the cohesive energies of 22 transition metals missed by 0.4 eV per atom on average, and a compound carries its elements' errors in proportion.", "The formation energy leaves out zero-point energy, which matters with so much hydrogen, and in our tests those of compounds rich in N–H bonds lay 0.06 to 0.19 eV per atom below their measured enthalpies.", "An organic compound can lie far above the hull and still keep, since its bonds change only over high barriers.", "The groups are judged by their atoms' distances, and leave out bonds to metals.", "A label such as Ag1 counts that element's sites, in the structure's order.", "The formation energy is relative to fcc Ag, graphite, O₂ molecules, N₂ molecules and H₂ molecules.", "Our list of phases has no other structure of this formula, so none was compared.", "r²SCAN+rVV10 puts Cu's and Ag's filled d levels too high, so such a compound's gap is typically 0.6 to 1.1 eV too narrow, and can close."], "values": {"formation_energy_eV_per_atom": -0.153, "energy_above_hull_meV_per_atom": 422, "cohesive_energy_eV_per_atom": 4.47, "band_gap_eV": 2.3, "gap_is_direct": true, "least_direct_gap_eV": 2.3, "density_g_per_cm3": 2.61, "volume_Å3_per_atom": 9.91, "magnetic_order": "none", "covalent_groups_of_non_metals_per_formula_unit": {"C4H5N3": 1, "NO3": 1}, "dimensions_of_bonding": 2, "is_polar": true, "nearest_neighbours_Å": {"N–H": 1.02, "C–H": 1.08, "O–N": 1.24, "C–N": 1.32, "Ag–N": 2.16}, "neighbours": {"Ag1": "4 N (1 at 2.21, 1 at 2.22 and 2 at 2.97 Å, the nearest two 151° apart) and 2 O at 2.56 and 2.58 Å [1 more N at 3.07 Å]", "Ag2": "2 N at 2.16 and 2.20 Å (148° apart) and 2 O at 2.47 and 2.58 Å [AgN₂O₂, with angles of 84 to 148°]", "C1, C2, C3, C4, C5 and C6": "1 H at 1.08 Å, 1 N at 1.32 to 1.35 Å and 1 C at 1.38 to 1.42 Å (N–C–C 120 to 123°)", "C7 and C8": "2 N at 1.33 to 1.35 Å and 1 C at 1.42 Å", "O1, O3 and O4": "1 N at 1.24 Å", "O2": "1 N at 1.28 Å and 2 Ag at 2.47 and 2.58 Å", "O5 and O6": "1 N at 1.26 Å and 1 Ag at 2.56 to 2.58 Å (N–O–Ag 95 to 96°)", "N1 and N2": "3 O at 1.24 to 1.28 Å", "N3": "2 C at 1.32 and 1.35 Å (118° apart) and 2 Ag at 2.22 and 2.97 Å", "N4, N7 and N8": "2 C at 1.32 to 1.35 Å (118° apart) and 1 Ag at 2.16 to 2.21 Å", "N5 and N6": "2 H at 1.02 Å (118 to 119° apart) and 1 C at 1.33 to 1.34 Å", "H1, H2, H3, H7, H8 and H10": "1 C at 1.08 Å", "H4 and H5": "1 N at 1.02 Å, facing 1 O at 1.90 to 1.95 Å (N–H···O 158 to 164°)", "H6 and H9": "1 N at 1.02 Å, facing 1 O at 2.00 to 2.06 Å (N–H···O 166 to 174°)"}, "shortest_distances_of_other_pairs_Å": {"Ag–C": 3.01, "Ag–Ag": 3.48}, "lowest_mixture_of_other_formulas": [{"formula": "NH4HCO3", "space_group": "Pccn", "share_of_atoms": 0.588, "formation_energy_eV_per_atom": -0.965, "structure_is_from": "the Materials Project"}, {"formula": "N2", "space_group": "P4_2/mnm", "share_of_atoms": 0.176, "formation_energy_eV_per_atom": -0.047, "structure_is_from": "the Materials Project"}, {"formula": "C", "share_of_atoms": 0.176}, {"formula": "Ag", "share_of_atoms": 0.059}], "energy_above_that_mixture_meV_per_atom": 422}, "structure": {"cell": {"a": 3.482, "b": 15.389, "c": 12.691, "beta": 97.88}, "sites": [["Ag", "2a", 0.0377, 0.0009, 0], ["Ag", "2a", 0.4139, 0.8717, 0.4875], ["C", "2a", 0.2164, 0.0206, 0.7675], ["C", "2a", 0.2595, 0.5197, 0.777], ["C", "2a", 0.2855, 0.9912, 0.6694], ["C", "2a", 0.3321, 0.3818, 0.8459], ["C", "2a", 0.3806, 0.4906, 0.6846], ["C", "2a", 0.4151, 0.8887, 0.8402], ["C", "2a", 0.4896, 0.858, 0.7396], ["C", "2a", 0.4639, 0.3514, 0.7517], ["O", "2a", 0.0675, 0.7733, 0.9947], ["O", "2a", 0.0401, 0.2582, 0.4696], ["O", "2a", 0.1269, 0.6657, 0.4147], ["O", "2a", 0.1352, 0.1203, 0.4497], ["O", "2a", 0.1595, 0.154, 0.0811], ["O", "2a", 0.2092, 0.6492, 0.0717], ["N", "2a", 0.0393, 0.6927, 0.995], ["N", "2a", 0.0158, 0.1799, 0.5023], ["N", "2a", 0.23, 0.4636, 0.8574], ["N", "2a", 0.2756, 0.9673, 0.8528], ["N", "2a", 0.3718, 0.2779, 0.2703], ["N", "2a", 0.4317, 0.7685, 0.2567], ["N", "2a", 0.4134, 0.9104, 0.6539], ["N", "2a", 0.4774, 0.4072, 0.6702], ["H", "2a", 0.1088, 0.0853, 0.7789], ["H", "2a", 0.1796, 0.5866, 0.7878], ["H", "2a", 0.2323, 0.0331, 0.6003], ["H", "2a", 0.3232, 0.7464, 0.3224], ["H", "2a", 0.2782, 0.2595, 0.3396], ["H", "2a", 0.299, 0.2409, 0.2043], ["H", "2a", 0.3053, 0.3368, 0.9099], ["H", "2a", 0.3977, 0.5347, 0.6192], ["H", "2a", 0.3991, 0.73, 0.191], ["H", "2a", 0.4656, 0.8462, 0.9084]], "relaxed_in": "r²SCAN+rVV10", "before_relaxation": {"source": "a measured one from the Crystallography Open Database", "space_group": "P2_1", "cell": {"a": 3.609, "b": 15.433, "c": 12.733, "beta": 97.57}, "sites": [["Ag", "2a", 0.015, 0, 0.0005], ["Ag", "2a", 0.4201, 0.8691, 0.4906], ["C", "2a", 0.2157, 0.0193, 0.7694], ["C", "2a", 0.2579, 0.5182, 0.775], ["C", "2a", 0.295, 0.9909, 0.6729], ["C", "2a", 0.3625, 0.382, 0.8458], ["C", "2a", 0.3687, 0.4895, 0.6816], ["C", "2a", 0.3948, 0.8866, 0.8413], ["C", "2a", 0.4818, 0.8578, 0.7417], ["C", "2a", 0.4833, 0.3522, 0.7502], ["O", "2a", 0.0296, 0.7725, 0.996], ["O", "2a", 0.0391, 0.26, 0.4693], ["O", "2a", 0.113, 0.6653, 0.4183], ["O", "2a", 0.144, 0.1246, 0.4472], ["O", "2a", 0.1627, 0.1517, 0.0806], ["O", "2a", 0.1876, 0.6496, 0.0713], ["N", "2a", 0.0182, 0.6919, 0.9953], ["N", "2a", 0.0232, 0.1819, 0.5007], ["N", "2a", 0.2479, 0.4621, 0.857], ["N", "2a", 0.2587, 0.9653, 0.8544], ["N", "2a", 0.3783, 0.2781, 0.2678], ["N", "2a", 0.3984, 0.7707, 0.257], ["N", "2a", 0.4209, 0.9107, 0.657], ["N", "2a", 0.478, 0.4075, 0.6675], ["H", "2a", 0.1304, 0.0769, 0.777], ["H", "2a", 0.1885, 0.577, 0.7821], ["H", "2a", 0.2594, 0.0298, 0.6146], ["H", "2a", 0.3227, 0.7523, 0.316], ["H", "2a", 0.3256, 0.26, 0.3296], ["H", "2a", 0.3393, 0.2439, 0.2121], ["H", "2a", 0.3645, 0.3429, 0.9035], ["H", "2a", 0.3679, 0.5293, 0.6247], ["H", "2a", 0.3962, 0.7353, 0.2027], ["H", "2a", 0.4349, 0.8486, 0.9003]]}}, "measured": ["Measured at 123 K: a = 3.609 Å, b = 15.433 Å, c = 12.733 Å and β = 97.57° (Sun et al., Acta Crystallographica C, 2009; COD 2017422). The relaxed volume is 4.2% smaller. In the measured cell, the relaxed fractional coordinates put every atom but H within 0.14 Å of its measured place, and every H within 0.26 Å. A measured place of H is often rough, above all where it was found with X-rays, which hardly see H and put it too near the atom that it is bonded to."], "notes_on_the_results": {"notes": ["DFT reaches this structure both by itself and after a learned potential has taken the relaxation's first steps. No distortion of lower symmetry was looked for, except any that an order of spins or orbitals brings, so the crystal may be unstable against one.", "The strongest bonds, judged by their lengths, form layers, and the shortest contact between those is O–H at 2.00 Å. Between atoms other than H it is O–N at 3.00 Å.", "No moments survive from a start with parallel spins.", "The band gap is direct, at the zone-boundary point k = (0.5, 0, −0.5). Here k is in the reciprocal axes of the conventional cell."]}, "run_times": {"relaxation_and_ground_state": ["The learned potential PET-MAD, first guess at the structure, which DFT may not use (68 atoms): 54 s on 4 vCPUs (AMD EPYC).", "r²SCAN+rVV10 single point, 2 runs (68 atoms, 16 k-points, spin-polarised): 33 to 34 s each on 16 vCPUs (AMD EPYC).", "r²SCAN+rVV10 relaxation, 3 runs (68 atoms): from 45 s (60 k-points, 2 steps) to 86 s (16 k-points, 12 steps) on 16 vCPUs, summing to 3.0 min.", "r²SCAN+rVV10 single point with band energies, 2 runs (68 atoms, 16 k-points): 27 s (bands at 15 k-points) and 47 s (bands at 57 k-points) on 16 vCPUs (AMD EPYC).", "Together these used 89 vCPU-minutes."]}}